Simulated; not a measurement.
{"formula": "CaAl2", "space_group": "Fd-3m", "property": "formation and cohesive energy", "units": {"formation energy": "eV per atom", "cohesive energy": "eV per atom"}, "notes": ["The measured volume is a single paper's, mostly at room temperature, and other papers' can differ from it by 1 or 2%.", "These energies are for 0 K, without zero-point motion, and without spin–orbit coupling unless their method names it.", "The starting structure is a measured one from the Crystallography Open Database, with 6 atoms in the primitive cell.", "A method without structure_from relaxed the crystal itself. Its time sums all of its runs on this crystal, with any search of magnetic orders. A method with structure_from starts from that ground state, whose runs its time leaves out, and so does one with relaxed_again_from, which then relaxes the crystal by its own method. Runs on elements and free atoms, which many crystals share, are mostly left out too. Machines differ, so like runs' times can differ severalfold. K-points are counted before symmetry."], "calculated": {"learned potentials": [{"method": "MACE-MPA-0 (a learned potential that was trained on PBE), at its own relaxed structure and not DFT's", "program": "UPET 0.3.1; MACE 0.3.16; ASE 3.30", "values": {"formation energy": -0.341}, "vCPU_hours": 0.48, "longest_run": "The learned potentials MACE-MPA-0, PET-MAD, PET-OMat and PET-OMATPES, relaxation in each (1 atom): 37 s on 4 vCPUs (AMD EPYC)", "time_is_shared_with": ["PET-MAD", "PET-OMATPES", "PET-OMat"]}, {"method": "PET-MAD (a learned potential that was trained on r²SCAN), at its own relaxed structure and not DFT's", "program": "UPET 0.3.1; MACE 0.3.16; ASE 3.30", "values": {"formation energy": -0.362}, "vCPU_hours": 0.48, "longest_run": "The learned potentials MACE-MPA-0, PET-MAD, PET-OMat and PET-OMATPES, relaxation in each (1 atom): 37 s on 4 vCPUs (AMD EPYC)", "time_is_shared_with": ["PET-OMATPES", "PET-OMat", "MACE-MPA-0"]}, {"method": "PET-OMat (a learned potential that was trained on PBE), at its own relaxed structure and not DFT's", "program": "UPET 0.3.1; MACE 0.3.16; ASE 3.30", "values": {"formation energy": -0.332}, "vCPU_hours": 0.48, "longest_run": "The learned potentials MACE-MPA-0, PET-MAD, PET-OMat and PET-OMATPES, relaxation in each (1 atom): 37 s on 4 vCPUs (AMD EPYC)", "time_is_shared_with": ["PET-MAD", "PET-OMATPES", "MACE-MPA-0"]}, {"method": "PET-OMATPES (a learned potential that was trained on r²SCAN), at its own relaxed structure and not DFT's", "program": "UPET 0.3.1; MACE 0.3.16; ASE 3.30", "values": {"formation energy": -0.355}, "vCPU_hours": 0.48, "longest_run": "The learned potentials MACE-MPA-0, PET-MAD, PET-OMat and PET-OMATPES, relaxation in each (1 atom): 37 s on 4 vCPUs (AMD EPYC)", "time_is_shared_with": ["PET-MAD", "PET-OMat", "MACE-MPA-0"]}], "the local density approximation": [{"method": "LDA", "program": "our DFT code", "notes": ["Its PAW files were made for PBE, and in tests two programs' LDA formation energies typically differed by 0.01 eV per atom, and by 0.02 in oxides."], "values": {"formation energy": -0.378}, "volume_above_measured_percent": -6.2, "vCPU_hours": 0.064, "longest_run": "Our DFT code, LDA single point (12 atoms, 256 k-points, spin-polarised, light settings): 13 s on 4 vCPUs (Intel Xeon)"}], "GGAs": [{"method": "AM05", "program": "VASP 6.6.1", "values": {"formation energy": -0.308}, "volume_above_measured_percent": -3.2}, {"method": "BLYP", "program": "our DFT code", "values": {"formation energy": -0.409}, "volume_above_measured_percent": 3.3, "vCPU_hours": 0.037, "longest_run": "Our DFT code, BLYP relaxation (6 atoms, 7×7×7 k-mesh, 4 steps): 6 s on 4 vCPUs (AMD EPYC)"}, {"method": "PBE", "program": "VASP 6.6.1", "values": {"formation energy": -0.334}, "volume_above_measured_percent": -0.6}, {"method": "PBE", "program": "our DFT code", "values": {"formation energy": -0.331}, "volume_above_measured_percent": -0.2, "vCPU_hours": 0.044, "longest_run": "Our DFT code, PBE single point (12 atoms, 108 k-points, spin-polarised, light settings): 8 s on 4 vCPUs (Intel Xeon)"}, {"method": "PBEsol", "program": "our DFT code", "values": {"formation energy": -0.34}, "volume_above_measured_percent": -2.9, "vCPU_hours": 0.057, "longest_run": "Our DFT code, PBEsol single point (12 atoms, 216 k-points, spin-polarised, light settings): 9 s on 4 vCPUs (AMD EPYC)"}, {"method": "PBEsol", "program": "VASP 6.6.1", "values": {"formation energy": -0.342}, "volume_above_measured_percent": -3.2}, {"method": "revPBE", "program": "our DFT code", "values": {"formation energy": -0.313}, "volume_above_measured_percent": 2.1, "vCPU_hours": 0.044, "longest_run": "Our DFT code, revPBE relaxation (6 atoms, 7×7×7 k-mesh, 4 steps): 8 s on 4 vCPUs (AMD EPYC)"}, {"method": "RPBE", "program": "our DFT code", "values": {"formation energy": -0.308}, "volume_above_measured_percent": 2.8, "vCPU_hours": 0.06, "longest_run": "Our DFT code, RPBE single point (12 atoms, 108 k-points, spin-polarised, light settings): 16 s on 4 vCPUs (Intel Xeon)"}], "GGAs with dispersion forces": [{"method": "BEEF-vdW", "program": "VASP 6.6.1", "values": {"formation energy": -0.319}, "volume_above_measured_percent": -1.3}, {"method": "optB86b-vdW", "program": "VASP 6.6.1", "values": {"formation energy": -0.376}, "volume_above_measured_percent": -2.2}, {"method": "optB88-vdW", "program": "VASP 6.6.1", "values": {"formation energy": -0.41}, "volume_above_measured_percent": -1.6}, {"method": "PBE+D3", "program": "our DFT code", "values": {"formation energy": -0.346}, "volume_above_measured_percent": -4.4, "vCPU_hours": 0.062, "longest_run": "Our DFT code, PBE+D3 single point (12 atoms, 216 k-points, spin-polarised, light settings): 10 s on 4 vCPUs (AMD EPYC)"}, {"method": "rev-vdW-DF2", "program": "VASP 6.6.1", "values": {"formation energy": -0.37}, "volume_above_measured_percent": -2.2}, {"method": "revPBE+D3", "program": "our DFT code", "values": {"formation energy": -0.335}, "volume_above_measured_percent": -6.0, "vCPU_hours": 0.062, "longest_run": "Our DFT code, revPBE+D3 single point (12 atoms, 256 k-points, spin-polarised, light settings): 14 s on 4 vCPUs (Intel Xeon)"}, {"method": "rVV10", "program": "VASP 6.6.1", "values": {"formation energy": -0.34}, "volume_above_measured_percent": -1.7}, {"method": "vdW-DF-cx", "program": "VASP 6.6.1", "values": {"formation energy": -0.363}, "volume_above_measured_percent": -2.4}, {"method": "vdW-DF2", "program": "VASP 6.6.1", "values": {"formation energy": -0.394}, "volume_above_measured_percent": 1.8}, {"method": "vdW-DF3-opt2", "program": "VASP 6.6.1", "values": {"formation energy": -0.372}, "volume_above_measured_percent": -2.7}, {"method": "BEEF-vdW, with its ensemble's spread", "program": "VASP 6.6.1", "relaxed_again_from": "r²SCAN", "uncertainty_of_the_calculation": {"formation energy": 0.1}, "values": {"formation energy": -0.319}}], "meta-GGAs": [{"method": "LAK", "program": "VASP 6.6.1", "values": {"formation energy": -0.349}, "volume_above_measured_percent": -2.1}, {"method": "MS2", "program": "VASP 6.6.1", "values": {"formation energy": -0.324}, "volume_above_measured_percent": -1.9}, {"method": "OFR2", "program": "VASP 6.6.1", "notes": ["In our tests this functional took one or more elements, which it isn't run on, to energies that seem too low by over 0.1 eV per atom. A compound could do the same."], "values": {"formation energy": -0.354}, "volume_above_measured_percent": -2.9}, {"method": "revTPSS", "program": "VASP 6.6.1", "notes": ["In our tests this functional took one or more elements, which it isn't run on, to energies that seem too low by over 0.1 eV per atom. A compound could do the same."], "values": {"formation energy": -0.314}, "volume_above_measured_percent": -2.4}, {"method": "r²SCAN", "program": "our DFT code", "values": {"formation energy": -0.363, "cohesive energy": 3.45}, "volume_above_measured_percent": -1.4, "vCPU_hours": 0.16, "longest_run": "Our DFT code, r²SCAN single point (6 atoms, 7×7×7 k-mesh, spin-polarised, light settings): 14 s on 4 vCPUs (Intel Xeon)"}, {"method": "r²SCAN", "program": "VASP 6.6.1", "values": {"formation energy": -0.359, "cohesive energy": 3.46}, "volume_above_measured_percent": -2.0}, {"method": "r²SCAN", "program": "ABINIT 10.8.3", "values": {"formation energy": -0.37}, "volume_above_measured_percent": -1.6}, {"method": "r²SCAN+D3", "program": "our DFT code", "values": {"formation energy": -0.37}, "volume_above_measured_percent": -3.3, "vCPU_hours": 0.14, "longest_run": "Our DFT code, r²SCAN+D3 relaxation (6 atoms, 7×7×7 k-mesh, 4 steps): 8 s on 4 vCPUs (AMD EPYC)"}, {"method": "r²SCAN+D4", "program": "our DFT code", "values": {"formation energy": -0.343}, "volume_above_measured_percent": -2.3, "vCPU_hours": 0.15, "longest_run": "Our DFT code, r²SCAN+D4 relaxation (6 atoms, 7×7×7 k-mesh, 4 steps): 10 s on 4 vCPUs (AMD EPYC)"}, {"method": "r²SCAN+rVV10", "program": "our DFT code", "values": {"formation energy": -0.367, "cohesive energy": 3.6}, "volume_above_measured_percent": -2.0, "vCPU_hours": 0.3, "longest_run": "Our DFT code, r²SCAN+rVV10 relaxation (6 atoms, 7×7×7 k-mesh, 4 steps): 24 s on 4 vCPUs (Intel Xeon)"}, {"method": "r²SCAN-L", "program": "VASP 6.6.1", "notes": ["In our tests this functional took one or more elements, which it isn't run on, to energies that seem too low by over 0.1 eV per atom. A compound could do the same."], "values": {"formation energy": -0.37}, "volume_above_measured_percent": -3.5}, {"method": "SCAN", "program": "VASP 6.6.1", "values": {"formation energy": -0.342}, "volume_above_measured_percent": -1.9}], "hybrid functionals": [{"method": "B3LYP", "program": "our DFT code", "values": {"formation energy": -0.419}, "volume_above_measured_percent": 1.7, "vCPU_hours": 0.29, "longest_run": "Our DFT code, B3LYP relaxation (6 atoms, 5×5×5 k-mesh, 4 steps): 31 s on 16 vCPUs (AMD EPYC)"}, {"method": "HSE06", "program": "our DFT code", "values": {"formation energy": -0.333}, "volume_above_measured_percent": -0.1, "vCPU_hours": 0.28, "longest_run": "Our DFT code, HSE06 relaxation (6 atoms, 5×5×5 k-mesh, 4 steps): 29 s on 16 vCPUs (AMD EPYC)"}, {"method": "HSE06", "program": "VASP 6.6.1", "values": {"formation energy": -0.333}, "volume_above_measured_percent": -1.0}, {"method": "HSE06+D3", "program": "our DFT code", "values": {"formation energy": -0.363}, "volume_above_measured_percent": -5.6, "vCPU_hours": 0.38, "longest_run": "Our DFT code, r²SCAN+rVV10 relaxation (6 atoms, 7×7×7 k-mesh, 4 steps): 24 s on 4 vCPUs (Intel Xeon)"}, {"method": "HSEsol", "program": "our DFT code", "values": {"formation energy": -0.344}, "volume_above_measured_percent": -2.2, "vCPU_hours": 0.3, "longest_run": "Our DFT code, HSEsol relaxation (6 atoms, 5×5×5 k-mesh, 4 steps): 32 s on 16 vCPUs (Intel Xeon)"}, {"method": "PBE0", "program": "our DFT code", "values": {"formation energy": -0.339}, "volume_above_measured_percent": -0.5, "vCPU_hours": 0.26, "longest_run": "Our DFT code, PBE0 relaxation (6 atoms, 5×5×5 k-mesh, 4 steps): 22 s on 16 vCPUs (AMD EPYC)"}, {"method": "r²SCAN0", "program": "our DFT code", "values": {"formation energy": -0.345}, "volume_above_measured_percent": -0.9, "vCPU_hours": 0.3, "longest_run": "Our DFT code, r²SCAN0 relaxation (6 atoms, 5×5×5 k-mesh, 3 steps): 33 s on 16 vCPUs (AMD EPYC)"}, {"method": "r²SCANh", "program": "our DFT code", "values": {"formation energy": -0.357}, "volume_above_measured_percent": -1.1, "vCPU_hours": 0.25, "longest_run": "Our DFT code, r²SCANh relaxation (6 atoms, 5×5×5 k-mesh, 3 steps): 20 s on 16 vCPUs (AMD EPYC)"}]}, "without_a_value": [{"methods": ["AFQMC on cohesion, on r²SCAN in our DFT code"], "why": "Our set-up doesn't run it: As it's set up here, AFQMC walks closed shells at one k-point, so it takes only an insulator without moments, and this crystal isn't one."}, {"methods": ["diffusion Monte Carlo on cohesion, on r²SCAN in our DFT code"], "why": "Our set-up doesn't run it: As it's set up here, diffusion Monte Carlo takes only an insulator without moments, and this crystal isn't one."}, {"methods": ["the RPA on formation and cohesion, on r²SCAN in our DFT code"], "why": "It gave no result. r²SCAN's electrons, on which the RPA rests, did not reach self-consistency."}]}